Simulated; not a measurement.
{"formula": "Mg2RhPt", "space_group": "P4/mmm", "property": "electric field gradients and quadrupole couplings", "method": {"name": "r²SCAN", "program": "dft", "known_error": "These runs use's own PAW data, which differ from the ground state's."}, "notes": ["The gradients are for atoms at rest. Vzz is the tensor's principal value of largest size. A coupling is the size of eQVzz/h, for the isotope's tabulated quadrupole moment Q (Stone, IAEA, INDC(NDS)-0833, 2021).", "Spin–orbit coupling is left out, which can move the gradients at and beside Pt. In our tests it moved some heavy elements' by next to nothing, and Bi's in Bi₂Se₃ by over half.", "We haven't compared a gradient at Pt with measurement, so the known error doesn't cover it."], "caution": "Some of these results are doubtful; see the notes after them.", "values": {"sites": {"Mg": {"Vzz_1e21_V_per_m2": -0.12, "asymmetry": 0.22, "isotope": "25Mg", "quadrupole_coupling_size_MHz": 0.601, "highest_NQR_line_MHz": 0.179}, "Rh": {"Vzz_1e21_V_per_m2": -0.99, "asymmetry": 0.0}, "Pt": {"Vzz_1e21_V_per_m2": 7.74, "asymmetry": 0.0, "Vzz_axis": "along c"}}}, "structure": {"cell": {"a": 4.353, "c": 3.169}, "sites": [["Mg", "2e", 0, 0.5, 0.5], ["Rh", "1a", 0, 0, 0], ["Pt", "1c", 0.5, 0.5, 0]], "relaxed_in": "r²SCAN", "starting_structure": "a calculated one from the Open Quantum Materials Database"}, "ground_state": {"method": "r²SCAN", "program": "dft", "energy_above_hull_meV_per_atom": 15, "magnetic_order": "none"}, "notes_on_the_results": {"notes": ["By Löwdin's projections in the DFT code, Pt's d orbitals hold 9.42 electrons, and dxy + dx²−y² − (dxz + dyz)/2 − dz² is −0.03, with z along the axis of Vzz. These counts move charge from anions to cations, so they compare only between sites with like neighbours, and to about 0.03 electron. A positive imbalance makes Vzz more positive, but uneven p orbitals, which aren't counted, often outweigh it.", "The gradient at Pt is what is left of large parts that cancel.", "At Mg and Rh, a coarser mesh of k-points may change the gradient by up to a quarter, or by 0.04 × 10²¹ V/m² where it is small.", "The remaining notes are on the crystal's structure and ground state.", "The crystal lies 15 meV per atom above another structure of this formula, one from the Materials Project in space group Fm-3m."]}, "run_times": {"this_property": ["r²SCAN single point with electric field gradients (4 atoms, 16,200 k-points): 83 s on 4 vCPUs (Intel Xeon).", "r²SCAN single point with electric field gradients on a coarser k-mesh as a check (4 atoms, 6,084 k-points): 20 s on 4 vCPUs (Intel Xeon).", "r²SCAN single point (4 atoms, 3,388 k-points): 20 s on 4 vCPUs (Intel Xeon).", "Together these used 8.2 vCPU-minutes."]}}